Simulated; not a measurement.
{"title": "CF₂ inserting into the Si–O back bond of (*O)₃SiF, on amorphous SiO₂ with 4.1 F per nm², at site 1", "sort": "insertion into a back bond", "process": "chemical etching, by neutral molecules or atoms in a vacuum, with no ions, light or solvent", "equation": "(*O)₃SiF + CF₂(g) → (*O)₂SiF–CF₂–*O", "notation": "A star marks an atom that is bound to the rest of the solid, a dot a dangling bond, and (g) one molecule or atom in the gas.", "surface": "amorphous SiO₂ with 4.1 F per nm². The values are those of this slab's site 1 alone, and a glass's other sites can differ widely, even with the same formula.", "molecules": ["CF₂, difluorocarbene"], "series": [{"series": "An insertion into one of a surface atom's bonds (the etchant: CF₂; the atom's end groups: F; the atom's bonds to the solid: 3; the kind of bond: one to the solid)", "what_changes": "the surface and its site, and where an atom has unlike bonds the one that breaks", "here": "amorphous SiO₂ with 4.1 F per nm²; site 1; (*O)₃SiF; bond to *O (a back bond)"}, {"series": "An insertion into one of a surface atom's bonds (the etchant: CF₂; the surface: amorphous SiO₂ with 4.1 F per nm²; the site: 1; the atom's end groups at first: F; the kind of bond: one to the solid; the earlier steps' gas: HF)", "what_changes": "the number of earlier steps on that atom", "here": "0, (*O)₃SiF, bond to *O (a back bond)"}], "method": {"slab": "The slab was cut from a glass that the learned potential PET-MAD-S 1.6 quenched from the melt, and that r²SCAN+rVV10 relaxed to zero stress. Its lower part is held, and the cut bonds there are capped with H or OH. That potential chose which silanols to condense, and annealed the top, and r²SCAN+rVV10 then chose among several forms. F took the place of every silanol's OH, and one Si bears two. For this record DFT relaxed all but the 34 held atoms of the slab's 95 (Si₂₉H₆O₅₄F₆), in a periodic cell of 12.05 by 12.04 Å at 91° (1.45 nm²) that is 25 Å high. The cell's sides and the held atoms' places were set beforehand, with our DFT code, another plane-wave PAW code.", "dft": "Plane-wave PAW DFT in VASP 6.6.1, with a cutoff of 500 eV, the Γ point alone, Gaussian smearing of 0.01 eV and a dipole correction. Each gas is one molecule in a box, at the same cutoff. The PAW datasets are VASP's C_GW_new, F_GW_new, H_GW, O_GW_new and Si, whose projectors are applied in real space on slabs. Structures were converged on r²SCAN+rVV10's own forces, to 0.03 eV/Å unless a doubt says otherwise, by our optimiser, in which a learned potential only chooses the next point. Each energy is then a single point from a fresh start, with its total moment held at a whole number. Where a closed shell on a slab had orbitals that polarise easily, or a narrow gap, a start with opposed moments was tried too, and a triplet if that won, if the gap was narrow or, in r²SCAN+rVV10, if one atom had filled and empty levels close together. A molecule with a small gap was tried at other total moments. Other methods began from r²SCAN+rVV10's moments, and on a slab kept an open shell's total. The lowest state is given, and that search can miss a lower one. The values in HSE06-D3(BJ), rev-vdW-DF2 and RPBE are such single points on r²SCAN+rVV10's structures, and not those methods' own minima or saddles. RPBE has no dispersion term, so can put a state that dispersion binds, as it does a large adsorbed molecule, far too high. Short launches in RPBE start each run, seed its spins, and print the charges of r²SCAN+rVV10's orbitals, which they then hold still. Their energies and forces, of which VASP can warn, aren't used. HSE06's exact exchange is on VASP's coarser grid (PRECFOCK = Fast), which by an estimate puts about 1% of such cases off by 0.02 to 0.05 eV, or over 10% of a small value.", "search": "Paths were searched with the potential PET-MAD (PET-MAD-S 1.6, learned from r²SCAN without spin), with D3(BJ) added. From 3 choices of reacting atoms it relaxed 107 poses with the bonds half made, tried to climb from 13 of them to saddles, and drove the bonds from 10 other starts, and found 10 paths, repeats included. 5 of the lowest paths were then tried in DFT. The record gives one that runs downhill from the gas if there is one, and otherwise the lowest, preferring those without side reactions. Each saddle has a negative curvature in DFT, and was followed down on both sides. A lower path, or another reaction altogether, may exist. Any barrier between the gas and the path's start wasn't searched for in DFT. Beside those counts, a second search from 32 new starts, with another learned potential, offered DFT two further paths. The lowest product was also sought by a second search, from new starts.", "clusters": "A value “on a cluster” is the slab's in HSE06-D3(BJ), plus the named method's less HSE06-D3(BJ)'s on CH5F3O3Si2, which is cut from each structure around the reacting atoms, with H on its 5 cut bonds. A gas is its own cluster. Those runs are PySCF's, all-electron and scalar-relativistic (X2C), with density fitting and no counterpoise correction. The functionals are in x2c-TZVPPall with added diffuse functions, and the VV10 and rVV10 terms are evaluated on densities that were converged without them. CCSD(T) is on restricted Hartree–Fock orbitals in x2c-TZVPPall, with a frozen core, and without the empty natural orbitals that MP2 and HSE06 hardly fill. MP2 adds those orbitals and the step to x2c-QZVPPall with diffuse functions, without extrapolating. Whatever the cluster leaves out, such as most of a molecule's binding by dispersion, stays the hybrid's. As a test of the cut, the change from r²SCAN+rVV10 to HSE06-D3(BJ) in the barrier differs by 0.03 eV between cluster and slab, or 5% of that value. In six steps of deposition, ωB97M-V's values on a cluster lay a mean 0.07 eV (6%) from its values on the whole slab in our DFT code, mostly binding more, and 0.19 eV (25%) for one adsorption.", "zero_point_terms": "They are harmonic, from the vibrations of 9 atoms at and around the reacting bonds, with all the others held. DFT's are from central differences of 0.03 Å, which soften the turning of an X–H, so that a free H₂'s or HF's reads up to about 200i cm⁻¹. "}, "known_errors": ["Where 17 saddles from the same search were set against experiments, mostly for small molecules on silicon and metals, r²SCAN+rVV10's energy from the gas was off by 0.38 eV on average (70% of their mean size), and too low in 16. Against seven measured activation energies of eliminations from silanes, halodisilanes and germanes in the gas, r²SCAN+rVV10 with zero-point terms was off by 0.18 eV on average (8%), and missed our mark on the changes between like reactions (0.28 eV off, or about 100% of their mean size). On those molecules ωB97M-V (7%) and CCSD(T) (5%) met our marks. These checks, and any counts of repeated searches, are from calculations in our DFT code, another code. The quickest 26 of 28 steps that were searched afresh in both codes had the same sort of outcome, though in one a search found only a part of the path. Their r²SCAN+rVV10 barriers and other energies differed by a mean 0.018 eV (under 2%), and by at most 0.05 eV but for two reaction energies (0.13 and 0.28 eV), whose searches probably found different products. The other 2 weren't compared.", "In a random 44 steps with a whole barrier, a harder search from another seed moved that by a mean 0.04 eV (3%), and lowered no highest saddle by over 0.05 eV, but in two it found only a barrier 0.3 or 0.5 eV (5 or 48%) higher. Of eight with a partial or stray path, it lowered one by 1.05 eV (75% of those barriers' mean). Of 11 with no barrier, it gave a saddle in one. ", "Energies are electronic ones, extrapolated to no smearing, with no zero-point, thermal or entropy terms and no spin–orbit coupling. They hold for this slab and coverage, and the slab's size wasn't varied for this case."], "reacting_bonds": {"mechanism_searched": "The bond parts, and CF₂ bridges its two atoms.", "site_and_mechanism": "directly", "bonds_to_form": ["Si74–C96", "O78–C96"], "bonds_to_break": ["Si74–O78"]}, "outcome": "One saddle was found on the path.", "values": [{"quantity": "barrier", "definition": "The energy of the saddle less that of the adsorbed complex. The path itself starts 0.18 eV above the latter, and no barrier between those two was calculated.", "eV": {"r²SCAN+rVV10": 0.61, "CCSD(T) on a cluster": 0.99, "HSE06-D3(BJ)": 0.68, "rev-vdW-DF2": 0.55, "RPBE": 0.44, "ωB97M-V on a cluster": 0.88}, "agreement": "The slab's 3 methods with dispersion span 0.13 eV, or 21% of r²SCAN+rVV10's value.", "zero_point_term_to_add_eV": {"r²SCAN+rVV10": 0.03}}, {"quantity": "saddle's energy from the gas", "definition": "The energy of the saddle less that of the reactants apart. It's negative where the saddle lies below the gas's level.", "eV": {"r²SCAN+rVV10": 0.26, "CCSD(T) on a cluster": 0.73, "HSE06-D3(BJ)": 0.43, "rev-vdW-DF2": 0.26, "RPBE": 0.72, "ωB97M-V on a cluster": 0.61}, "agreement": "The slab's 3 methods with dispersion agree on the sign, and span 0.17 eV, or 65% of r²SCAN+rVV10's value. RPBE, without dispersion, has the same sign as r²SCAN+rVV10.", "zero_point_term_to_add_eV": {"r²SCAN+rVV10": 0.07}}, {"quantity": "reverse barrier", "definition": "The energy of the saddle less that of the path's end.", "eV": {"r²SCAN+rVV10": 1.65, "CCSD(T) on a cluster": 1.82, "HSE06-D3(BJ)": 1.83, "rev-vdW-DF2": 1.61, "RPBE": 1.67, "ωB97M-V on a cluster": 1.78}, "agreement": "The slab's 3 methods with dispersion span 0.22 eV, or 13% of r²SCAN+rVV10's value.", "zero_point_term_to_add_eV": {"r²SCAN+rVV10": -0.05}}, {"quantity": "largest rise", "definition": "Each method's own largest rise from one state to a later one, between the reactants and the products, among the states that it calculated. In r²SCAN+rVV10 it's from the adsorbed complex to the saddle.", "eV": {"r²SCAN+rVV10": 0.61, "CCSD(T) on a cluster": 0.99, "HSE06-D3(BJ)": 0.68, "rev-vdW-DF2": 0.55, "RPBE": 0.72, "ωB97M-V on a cluster": 0.88}, "agreement": "The slab's 3 methods with dispersion span 0.13 eV, or 21% of r²SCAN+rVV10's value.", "zero_point_term_to_add_eV": {"r²SCAN+rVV10": 0.03}}, {"quantity": "adsorption energy", "definition": "The energy of the adsorbed complex less that of the reactants apart. It's negative where the gas binds, before it reacts. Only places near the reacting sites were searched.", "eV": {"r²SCAN+rVV10": -0.35, "CCSD(T) on a cluster": -0.26, "HSE06-D3(BJ)": -0.26, "rev-vdW-DF2": -0.28, "RPBE": 0.28, "ωB97M-V on a cluster": -0.27}, "agreement": "The slab's 3 methods with dispersion agree on the sign, and span 0.09 eV, or 26% of r²SCAN+rVV10's value. RPBE, without dispersion, has the opposite sign to r²SCAN+rVV10.", "zero_point_term_to_add_eV": {"r²SCAN+rVV10": 0.03}}, {"quantity": "reaction energy", "definition": "The energy of the path's end less that of the reactants apart. It's negative where the step releases energy. The product is the minimum in which this path ends, and may not be the lowest.", "eV": {"r²SCAN+rVV10": -1.39, "CCSD(T) on a cluster": -1.08, "HSE06-D3(BJ)": -1.41, "rev-vdW-DF2": -1.34, "RPBE": -0.96, "ωB97M-V on a cluster": -1.17}, "agreement": "The slab's 3 methods with dispersion agree on the sign, and span 0.07 eV, or 5% of r²SCAN+rVV10's value. RPBE, without dispersion, has the same sign as r²SCAN+rVV10.", "zero_point_term_to_add_eV": {"r²SCAN+rVV10": 0.11}}], "rate_constants": {"about": "log₁₀ of rates in s⁻¹ over one saddle at one site, by harmonic transition-state theory. Each takes its method's energies, and r²SCAN+rVV10's quantum vibrations of the atoms that the zero-point terms cover, with those under 50 cm⁻¹ raised to that. The spread is that of the methods with dispersion. It isn't the whole error, since tunnelling, other paths, anharmonic motion and the other atoms' entropy are left out. None is given where a barrier is too low for the theory, or from a molecule that the method binds by under 3kT. They haven't been checked against measurements, and aren't rates of growth or etching.", "tables": [{"of": "From the gas over the saddle. It's for a free site and an ideal gas at 1 Torr, and holds while adsorbed molecules mostly desorb again. None is given where they would mostly fill the site.", "rates": [{"celsius": 25, "log10_per_second": {"r²SCAN+rVV10": -5.0, "CCSD(T) on a cluster": -13.0, "HSE06-D3(BJ)": -7.7, "rev-vdW-DF2": -5.0, "RPBE": -12.7, "ωB97M-V on a cluster": -10.8}, "spread_in_decades": 8.0}, {"celsius": 250, "log10_per_second": {"r²SCAN+rVV10": -2.5, "CCSD(T) on a cluster": -7.0, "HSE06-D3(BJ)": -4.1, "rev-vdW-DF2": -2.5, "RPBE": -6.9, "ωB97M-V on a cluster": -5.8}, "spread_in_decades": 4.5}, {"celsius": 600, "log10_per_second": {"r²SCAN+rVV10": -1.0, "CCSD(T) on a cluster": -3.7, "HSE06-D3(BJ)": -1.9, "rev-vdW-DF2": -1.0, "RPBE": -3.6, "ωB97M-V on a cluster": -3.0}, "spread_in_decades": 2.7}]}, {"of": "From the adsorbed complex over the saddle. The molecule can desorb instead, so this doesn't rank gases by how readily they react.", "rates": [{"celsius": 25, "log10_per_second": {"r²SCAN+rVV10": 0.4, "CCSD(T) on a cluster": -6.1, "HSE06-D3(BJ)": -0.9, "rev-vdW-DF2": 1.5, "RPBE": null, "ωB97M-V on a cluster": -4.1}, "spread_in_decades": 7.6}, {"celsius": 250, "log10_per_second": {"r²SCAN+rVV10": 4.9, "CCSD(T) on a cluster": 1.2, "HSE06-D3(BJ)": 4.2, "rev-vdW-DF2": 5.5, "RPBE": null, "ωB97M-V on a cluster": 2.4}, "spread_in_decades": 4.3}, {"celsius": 600, "log10_per_second": {"r²SCAN+rVV10": 7.3, "CCSD(T) on a cluster": null, "HSE06-D3(BJ)": null, "rev-vdW-DF2": 7.7, "RPBE": null, "ωB97M-V on a cluster": 5.8}}]}, {"of": "Backwards from the path's end over the saddle.", "rates": [{"celsius": 25, "log10_per_second": {"r²SCAN+rVV10": -14.2, "CCSD(T) on a cluster": -17.1, "HSE06-D3(BJ)": -17.3, "rev-vdW-DF2": -13.5, "RPBE": -14.6, "ωB97M-V on a cluster": -16.4}, "spread_in_decades": 3.8}, {"celsius": 250, "log10_per_second": {"r²SCAN+rVV10": -2.4, "CCSD(T) on a cluster": -4.0, "HSE06-D3(BJ)": -4.1, "rev-vdW-DF2": -1.9, "RPBE": -2.6, "ωB97M-V on a cluster": -3.6}, "spread_in_decades": 2.2}, {"celsius": 600, "log10_per_second": {"r²SCAN+rVV10": 4.0, "CCSD(T) on a cluster": 3.0, "HSE06-D3(BJ)": 2.9, "rev-vdW-DF2": 4.2, "RPBE": 3.8, "ωB97M-V on a cluster": 3.2}, "spread_in_decades": 1.3}]}]}, "notes": ["A separate search over sites and conformers found no product of this equation alone that lies more than 0.05 eV below this path's."], "states": {"about": "All of these are r²SCAN+rVV10's, unless a key names another method. An atom's number is its place in the cell, and a bonded neighbour is any atom within about 1.3 times the sum of the covalent radii, which at a saddle can be a mere contact. Energies count from the surface before the step, with any arriving gas far away. An imaginary wavenumber is from DFT's curvature along a direction that the optimiser's model gave, so its size is roughly a lower limit. Stiff vibrations are the harmonic ones above 1300 cm⁻¹, of the atoms around the reacting bonds alone. A slab's gap and edges are those of the whole thin slab at its k-points, surface states and underside included, so they aren't the material's own. Where a molecule has no bound empty level, its LUMO is a state of its box. The dipole is the whole cell's, and is positive where its positive end is on top. Bader's charges are from VASP's smooth valence density, in basins that critic2 found, and in tests lay up to 0.23 e from those of our DFT code (about 6% of Si's, and 10% of H's). ", "in_order": [{"state": "the surface before the step", "is": "a minimum", "lengths_Å": {"Si74–O78": 1.62}, "bonded_neighbours_Å": {"Si74": "F94 1.56, O77 1.61, O78 1.62, O63 1.64", "O78": "Si71 1.61, Si74 1.62"}, "bader_charges_e": {"Si74": 3.26, "O78": -1.63}, "gap_eV": {"r²SCAN+rVV10": 6.49, "HSE06-D3(BJ)": 7.63}, "band_edges_from_the_vacuum_eV": {"r²SCAN+rVV10": {"highest_filled": -8.84, "lowest_empty": -2.35}, "HSE06-D3(BJ)": {"highest_filled": -9.82, "lowest_empty": -2.19}}, "dipole_e_Å": -0.9, "angles_deg": {"Si74–O78–Si71": 155}}, {"state": "the arriving gas", "is": "a molecule of CF₂", "bonded_neighbours_Å": {"C96": "F98 1.31, F97 1.31"}, "bader_charges_e": {"C96": 1.35}, "homo_lumo_gap_eV": {"r²SCAN+rVV10": 4.25, "HSE06-D3(BJ)": 5.7}}, {"state": "the adsorbed complex", "is": "a minimum off the path, the lowest that was found with the gas whole, which may lie at another site", "energy_eV": -0.35, "lengths_Å": {"C96–O63": 2.75, "C96–O56": 3.0}, "bonded_neighbours_Å": {"O56": "Si62 1.64, Si41 1.65", "O63": "Si48 1.63, Si74 1.64", "C96": "F98 1.31, F97 1.31"}, "bader_charges_e": {"O56": -1.62, "O63": -1.61, "C96": 1.35, "sum over the atoms from the gas": -0.01}, "gap_eV": {"r²SCAN+rVV10": 4.25, "HSE06-D3(BJ)": 5.7}, "dipole_e_Å": -0.85}, {"state": "the path's start", "is": "a minimum", "energy_eV": -0.17, "lengths_Å": {"Si74–C96": 3.59, "O78–C96": 3.01, "Si74–O78": 1.62}}, {"state": "the saddle", "is": "a saddle", "energy_eV": 0.26, "lengths_Å": {"Si74–C96": 1.96, "O78–C96": 2.0, "Si74–O78": 1.81}, "angles_deg": {"O78–Si74–C96": 64, "Si74–O78–C96": 62}, "stiff_vibrations_per_cm": [1341], "bonded_neighbours_Å": {"Si74": "F94 1.61, O77 1.63, O63 1.65, O78 1.81, C96 1.96", "O78": "Si71 1.63, Si74 1.81", "C96": "F97 1.29, F98 1.29, Si74 1.96"}, "bader_charges_e": {"Si74": 3.24, "O78": -1.49, "C96": 1.22, "sum over the atoms from the gas": -0.09}, "gap_eV": {"r²SCAN+rVV10": 4.86, "HSE06-D3(BJ)": 6.12}, "dipole_e_Å": -0.51}, {"state": "the path's end", "is": "a minimum", "energy_eV": -1.39, "lengths_Å": {"Si74–C96": 1.93, "O78–C96": 1.38, "Si74–O78": 2.77}, "bonded_neighbours_Å": {"Si74": "F94 1.57, O77 1.61, O63 1.63, C96 1.93", "O78": "C96 1.38, Si71 1.63", "C96": "F97 1.37, F98 1.37, O78 1.38, Si74 1.93"}, "bader_charges_e": {"Si74": 3.14, "O78": -1.39, "C96": 1.19, "sum over the atoms from the gas": -0.12}, "gap_eV": {"r²SCAN+rVV10": 6.24, "HSE06-D3(BJ)": 7.27}, "dipole_e_Å": -1.05}]}, "structures": {"about": "Positions in Å of the reacting groups and the atoms that hold them, with the vacuum along +z. The minima and saddles are r²SCAN+rVV10's. The slab is periodic in its plane, so two bonded atoms may be printed a cell apart.", "the path's start": "O63 7.11 2.82 13.48; Si71 10.26 0.71 14.45; Si74 7.37 1.92 14.82; O77 6.18 0.85 14.91; O78 8.74 1.05 14.86; F94 7.30 2.87 16.06; C96 8.27 -0.22 17.55; F97 9.01 0.67 18.13; F98 9.09 -1.21 17.27", "the saddle": "O63 7.05 2.82 13.42; Si71 10.18 0.77 14.41; Si74 7.12 2.16 14.94; O77 6.06 0.93 14.96; O78 8.65 1.19 14.77; F94 6.38 3.41 15.64; C96 8.09 1.78 16.60; F97 9.05 2.48 17.09; F98 7.99 0.68 17.27", "the path's end": "O63 6.98 2.98 13.43; Si71 10.53 0.48 14.52; Si74 6.92 2.28 14.90; O77 6.17 0.86 14.78; O78 9.09 0.60 15.27; F94 6.07 3.20 15.84; C96 8.56 1.77 15.78; F97 9.55 2.71 15.85; F98 8.19 1.50 17.07"}, "notes_on_the_results": {"doubts": ["This is one patch of 1.5 nm² of one glass, whose sites differ from each other and from other patches'. It has strained small rings, and hollows about 5 Å deep. Its highest filled level lies at its back."]}, "run_times": ["search for the step's paths with the learned potential PET-MAD and D3(BJ) (98 atoms): 3,278 s on 16 vCPUs (AMD EPYC).", "starts for a second search with the learned potential PET-MAD and D3(BJ) (98 atoms): 328 s on 8 vCPUs (AMD EPYC).", "searches for saddles and their ends with a learned potential, and not DFT (98 atoms): 84 s on one shared H100.", "single points on a second search's paths with the learned potential PET-MAD and D3(BJ) (98 atoms): 53 s on 4 vCPUs (AMD EPYC).", "search for the lowest product with the learned potential PET-MAD and D3(BJ) (98 atoms): 369 s on 16 vCPUs (AMD EPYC).", "first guesses at the step's saddles with the learned potential PET-MAD and D3(BJ) (98 atoms): 428 s on 16 vCPUs (AMD EPYC).", "relaxations with a learned potential, and not DFT (98 atoms): 53 s on one shared H100.", "checks of the proposed structures with the learned potential PET-MAD and D3(BJ) (98 atoms): 27 s on 8 vCPUs (AMD EPYC).", "single points of a molecule or a capped cluster in HSE06-D3(BJ), ωB97M-V, r²SCAN+rVV10, in a triple-zeta basis, in PySCF, 5 runs (3 to 14 atoms): 28 to 204 s each on 8 vCPUs (AMD EPYC).", "CCSD(T) of a molecule or a capped cluster in a triple-zeta basis, with MP2 in a quadruple-zeta one, in PySCF, 2 runs (3 to 11 atoms): 13 to 111 s each on 8 vCPUs (AMD EPYC).", "CCSD(T) of a molecule or a capped cluster in a triple-zeta basis, with MP2 in a quadruple-zeta one, in PySCF, 3 runs (14 atoms): 298 to 664 s each on 16 vCPUs (AMD EPYC)."]}